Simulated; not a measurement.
{"formula": "LiNbSeS", "space_group": "P-3m1", "property": "orbital make-up of the electronic states", "method": {"name": "r²SCAN, with Löwdin's projections of the states", "program": "our DFT code", "known_error": "In our tests on 61 crystals, our DFT code and VASP agreed within 0.05 eV on a centre and 1 point on a share nine times in ten, but another choice of orbitals often changes a share by 10 to 60% of itself, and typically moves a centre by 0.1 eV, or by 0.3 for an early metal's d and 0.7 for a metal's p."}, "notes": ["Our DFT code projects the states on free atoms' orbitals, made orthogonal by Löwdin's method, and our own script averages over energy, so counts and shares are approximate.", "A shell's centre is the mean energy of the middle 80% of its filled states, over all its element's atoms, and its marks are the means around their 10% and 90% points. Its count includes its share of the bonds, so a formally empty shell has one too.", "Energies are from the valence-band top, and states are counted down to −17 eV. A shell may have gaps between its marks, so its centre is a mean and needn't be a level. Weight in a distant band can pull a mark far out, and the centre too.", "The shares of the highest filled and the lowest empty state are means over any states that are degenerate with them. Those within 0.3 eV can differ, since a flatter band nearby can outweigh that state.", "The rest of the states lies in shells that aren't named, such as most elements' outer s, or in no orbital, as between the atoms. Most metals' empty p shells aren't projected on, so their neighbours' counts and shares take in part of that weight.", "These states are calculated without spin–orbit coupling, which would split Se 4p."], "structure": {"cell": {"a": 3.444, "c": 13.25}, "sites": [["Li", "1a", 0, 0, 0], ["Li", "1b", 0, 0, 0.5], ["Nb", "2c", 0, 0, 0.2397], ["Se", "2d", "1/3", "2/3", 0.3674], ["S", "2d", "1/3", "2/3", 0.1235]], "relaxed_in": "r²SCAN", "starting_structure": "a calculated one from the Open Quantum Materials Database"}, "values": {"filled_shells": {"Nb 4d": {"electrons_per_atom": 4.2, "centre_eV": -3.37, "lower_mark_eV": null, "upper_mark_eV": -0.9}, "Se 4p": {"electrons_per_atom": 4.6, "centre_eV": -4.36, "lower_mark_eV": -6.3, "upper_mark_eV": -2.7}, "S 3p": {"electrons_per_atom": 4.7, "centre_eV": -4.58, "lower_mark_eV": -6.3, "upper_mark_eV": -2.8}}, "shares_within_0.3_eV_of_the_valence_band_top_percent": {"Nb 4d": 70, "S 3p": 20, "Se 4p": 5, "the rest": 5}, "shares_within_0.3_eV_of_the_conduction_band_bottom_percent": {"Nb 4d": 62, "Se 4p": 11, "S 3p": 7, "the rest": 20}, "shares_of_the_highest_filled_state_percent": {"Nb 4d": 69, "S 3p": 19, "Se 4p": 6, "the rest": 5}, "shares_of_the_lowest_empty_state_percent": {"Nb 4d": 62, "Se 4p": 10, "S 3p": 7, "the rest": 22}}, "ground_state": {"method": "r²SCAN", "program": "our DFT code", "energy_above_hull_meV_per_atom": 10, "magnetic_order": "none"}, "notes_on_the_results": {"notes": ["Part of Nb 4d lies far down, among the s bands, which pull its lower mark down to −8.9 eV, so that isn't given as a value.", "The remaining notes are on the crystal's structure and ground state.", "At its size, the gap in r²SCAN is typically 20 to 40% too narrow, by our tests, and can be under half the real one."]}, "run_times": {"this_property": ["Our DFT code, r²SCAN single point with density of states (8 atoms, 300 k-points, 1,805-point k-mesh for the density of states): 10 s on 16 vCPUs (Intel Xeon)."]}}